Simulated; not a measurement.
{"material": "Hf₂Ni on β-Ga₂O₃(001)", "family": "contacts to zinc oxide and gallium oxide", "design": {"semiconductor": "beta-Ga2O3", "face": "(001)", "contact": "Hf2Ni"}, "name": "Hf₂Ni on β-Ga₂O₃(001)", "semiconductor": "beta-Ga2O3", "semiconductor_face": "(001)", "contact": "Hf2Ni", "contact_structure": "relaxed from COD 1524523", "contact_space_group": "I4/mcm", "spin": "none, so any magnetic order is left out", "terminating_element": null, "segregated_element": null, "method": "Periodic cells of alternating semiconductor and contact, each with two interfaces and its own orientation of the contact, which takes the strain. The learned potential PET-MAD chose each cell's endings and arrangement. The DFT code then relaxed all but the semiconductor's middle in r²SCAN (PAW, 480 eV). A barrier joins r²SCAN's Fermi level to the bulk's HSE06 band edges through the electrostatic potential in that middle. It and the interface energy are means of the cell's two interfaces. The interface energy is against the bulk semiconductor and the strained contact, whose strain energy is the learned potential's, at the chemical potentials given, which are in the middle of any range that is left free, and against the pure element for any added atoms. That with no reservoir has each cell at the potentials that favour it least, of those that the two crystals allow. A relaxation has settled once its forces are under 0.12 eV/Å and the next step promises under 0.03 eV, or once they are under 0.35 eV/Å and two steps have gained under 0.03 eV.", "check_against_measurements": {"summary": "This method failed its comparison with measurements on such contacts. Against published electron barriers of 28 contacts on ZnO and β-Ga₂O₃, it was 0.57 eV off (root mean square), and 0.28 eV too low on average. The difference between two contacts was 0.75 eV off, which is worse than the 0.25 eV of predicting none, as it makes barriers vary with the metal far more than measured ones do. Compounds and interface energies are unchecked. That comparison came before the search was made to favour stoichiometric faces, and a rerun of most of its cases was still worse than predicting none. The calculated gaps of ZnO and β-Ga₂O₃ are only 2.50 and 4.19 eV, against a measured 3.35 (as quoted in Allen's thesis, University of Canterbury, 2008) and 4.88 (as quoted by Mock et al., Physical Review B 96, 245205, 2017), so hole barriers are probably too low. So these values are this method's, and aren't known to be a real contact's.", "properties": {}}, "notes": ["every interface is clean and at 0 K; the search lets the outer 3 to 4 Å of each crystal mix, which for a reactive metal can take up most or all of the contact, as that may be only 11 Å thick", "the search is short and can miss the lowest arrangement, and the barriers have no image lowering or band bending", "the k-mesh is shifted to leave out the zone's centre, so states at a band's very edge aren't sampled; a negative barrier means that the Fermi level lies in the band, and its size is rough", "in choosing the cells, any more or less O than a stoichiometric face has was priced at whichever end of the semiconductor's range of chemical potentials favours it least"], "caution": "Some of these results are doubtful; see the notes after them.", "electron_barrier_eV": -0.1, "hole_barrier_eV": 4.28, "hse06_band_gap_eV": 4.19, "interface_energy_J_per_m2": -3.15, "interface_energy_with_no_reservoir_J_per_m2": -1.19, "values_are": "means over the cells", "cells_without_a_result": 0, "barrier_standard_error_eV": 0.19, "barrier_standard_error_is": "from the 0.27 eV by which such a contact's cells usually scatter", "chemical_potentials_against_the_elements_eV": {"Ga": -2.61, "O": -1.74, "Hf": -0.24, "Ni": -0.48}, "cells": [{"contact_face": "(101)", "contact_strains_percent": [-0.7, -4.9], "area_angstrom2": 74.5, "formula": "Ga65Hf36Ni17O107", "electron_barrier_eV": -0.09, "hole_barrier_eV": 4.28, "interface_energy_J_per_m2": -3.16, "rough_electron_barriers_at_the_semiconductors_upper_and_lower_faces_from_the_field_in_its_middle_eV": [-0.27, 0.08], "k_mesh": [4, 2, 1], "largest_force_eV_per_angstrom": 0.086, "relaxation_settled": true, "thickest_mixed_layer_angstrom": 1.1, "contact_atoms": 53, "contact_atoms_over_3.6_angstrom_from_the_semiconductors": 22, "structure_from_the_learned_potential": {"lattice_angstrom": [[-1.519, 6.128, 0.0], [-12.153, 0.0, 0.0], [-4.207, -2.798, 37.352]], "species": ["Hf", "Hf", "Ni", "Ni", "Ni", "Hf", "Hf", "Hf", "Hf", "Ni", "Ni", "Ni", "O", "O", "Hf", "O", "Hf", "Hf", "Hf", "Hf", "Hf", "O", "O", "O", "O", "O", "O", "O", "O", "Ga", "O", "Ga", "Ga", "O", "Ga", "O", "Ga", "Ga", "Ga", "Ga", "O", "O", "O", "O", "O", "O", "O", "O", "Ga", "Ga", "Ga", "Ga", "O", "O", "O", "O", "Ga", "Ga", "Ga", "Ga", "O", "O", "O", "O", "O", "O", "O", "O", "Ga", "Ga", "Ga", "Ga", "O", "O", "O", "O", "Ga", "Ga", "Ga", "Ga", "O", "O", "O", "O", "O", "O", "O", "O", "Ga", "Ga", "Ga", "Ga", "O", "O", "O", "O", "Ga", "Ga", "Ga", "Ga", "O", "O", "O", "O", "O", "O", "O", "O", "Ga", "Ga", "Ga", "Ga", "O", "O", "O", "O", "Ga", "Ga", "Ga", "Ga", "O", "O", "O", "O", "O", "O", "O", "O", "Ga", "Ga", "Ga", "Ga", "O", "O", "O", "O", "Ga", "Ga", "Ga", "Ga", "O", "O", "O", "O", "O", "O", "O", "O", "Ga", "Ga", "Ga", "Ga", "O", "O", "O", "O", "Ga", "Ga", "Ga", "Ga", "O", "O", "O", "O", "O", "O", "O", "O", "Ga", "Ga", "Ga", "Ga", "O", "Ga", "O", "O", "Ga", "O", "Ga", "Ga", "O", "O", "O", "O", "O", "O", "Hf", "Hf", "Hf", "Hf", "O", "O", "Hf", "O", "Ga", "Hf", "Ni", "Ni", "Hf", "Hf", "Hf", "Ni", "Hf", "Hf", "Ni", "Ni", "Hf", "Hf", "Hf", "Hf", "Ni", "Ni", "Ni", "Hf", "Hf", "Hf", "Hf", "Hf", "Hf", "Ni", "Ni", "Ni", "Hf", "Hf", "Hf"], "cartesian_positions_angstrom": [[-7.239, 2.401, -16.192], [-11.842, 4.222, -16.137], [-1.785, 5.97, -15.783], [-4.652, 2.011, -15.764], [-9.333, 3.852, -15.763], [-7.471, 5.612, -15.389], [-2.884, 0.401, -15.258], [-2.641, 3.723, -15.291], [-10.435, 1.314, -15.232], [-5.564, 4.005, -14.839], [-0.715, 2.057, -14.698], [-5.999, 1.635, -13.876], [-9.426, 1.189, -13.465], [-2.628, 4.236, -13.225], [-8.615, 3.116, -13.291], [-3.006, 0.427, -13.088], [-12.381, 3.856, -12.851], [-3.583, 2.448, -12.769], [-0.86, 0.161, -12.726], [-9.471, 6.14, -12.624], [-6.035, 5.193, -12.524], [-7.189, 1.879, -12.488], [-12.744, 5.69, -12.17], [-10.366, 4.139, -12.616], [-7.801, 4.336, -11.777], [-4.828, 3.776, -11.73], [-4.629, 0.218, -10.808], [-1.534, 0.218, -10.791], [-7.788, 0.059, -10.626], [-1.49, 3.53, -10.401], [-3.116, 2.384, -10.198], [-11.104, 2.945, -9.88], [-7.808, 3.349, -10.142], [-9.318, 2.27, -10.082], [-4.721, 3.276, -9.934], [-6.286, 2.333, -9.815], [-3.084, 0.492, -9.608], [-6.138, 0.426, -9.569], [-12.282, 0.575, -9.451], [-9.07, 0.462, -9.31], [-10.759, 4.602, -8.905], [-1.576, 4.764, -8.913], [-4.611, 4.741, -8.851], [-7.656, 4.698, -8.86], [-4.587, 0.66, -8.192], [-1.609, 0.658, -8.156], [-10.548, 0.578, -8.078], [-7.599, 0.594, -8.071], [-12.164, 4.812, -7.453], [-3.055, 4.871, -7.439], [-6.084, 4.894, -7.415], [-9.113, 4.818, -7.402], [-3.07, 2.944, -7.255], [-12.153, 2.869, -7.284], [-9.1, 2.903, -7.226], [-6.069, 2.965, -7.147], [-4.566, 1.95, -6.809], [-1.556, 1.983, -6.814], [-10.619, 1.948, -6.779], [-7.57, 1.97, -6.783], [-1.521, 5.157, -6.304], [-10.64, 5.114, -6.291], [-7.597, 5.207, -6.278], [-4.557, 5.228, -6.279], [-10.636, 1.477, -5.044], [-7.598, 1.477, -5.044], [-4.556, 1.483, -5.058], [-1.521, 1.506, -5.068], [-1.519, 4.751, -4.484], [-10.634, 4.751, -4.484], [-7.596, 4.751, -4.484], [-4.557, 4.751, -4.484], [-12.153, 3.757, -4.196], [-9.115, 3.757, -4.196], [-6.076, 3.757, -4.196], [-3.038, 3.757, -4.196], [-12.153, 1.848, -3.866], [-9.115, 1.848, -3.866], [-6.076, 1.848, -3.866], [-3.038, 1.848, -3.866], [-1.519, 6.085, -3.178], [-10.634, 6.085, -3.178], [-7.596, 6.085, -3.178], [-4.557, 6.085, -3.178], [-10.634, 2.013, -2.462], [-7.596, 2.013, -2.462], [-4.557, 2.013, -2.462], [-1.519, 2.013, -2.462], [-10.634, 0.123, -1.775], [-7.596, 0.123, -1.775], [-4.557, 0.123, -1.775], [-1.519, 0.123, -1.775], [-12.153, 4.341, -1.445], [-9.115, 4.341, -1.445], [-6.076, 4.341, -1.445], [-3.038, 4.341, -1.445], [-10.634, 3.348, -1.156], [-7.596, 3.348, -1.156], [-4.557, 3.348, -1.156], [-1.519, 3.348, -1.156], [-12.153, 0.476, -0.616], [-9.115, 0.476, -0.616], [-6.076, 0.476, -0.616], [-3.038, 0.476, -0.616], [-10.634, 2.88, 0.616], [-7.596, 2.88, 0.616], [-4.557, 2.88, 0.616], [-1.519, 2.88, 0.616], [-12.153, 0.008, 1.156], [-9.115, 0.008, 1.156], [-6.076, 0.008, 1.156], [-3.038, 0.008, 1.156], [-12.153, 5.143, 1.445], [-9.115, 5.143, 1.445], [-6.076, 5.143, 1.445], [-3.038, 5.143, 1.445], [-12.153, 3.233, 1.775], [-9.115, 3.233, 1.775], [-6.076, 3.233, 1.775], [-3.038, 3.233, 1.775], [-12.153, 1.343, 2.462], [-9.115, 1.343, 2.462], [-6.076, 1.343, 2.462], [-3.038, 1.343, 2.462], [-10.634, 3.399, 3.178], [-7.596, 3.399, 3.178], [-4.557, 3.399, 3.178], [-1.519, 3.399, 3.178], [-10.634, 1.509, 3.866], [-7.596, 1.509, 3.866], [-4.557, 1.509, 3.866], [-1.519, 1.509, 3.866], [-12.153, 5.727, 4.196], [-9.115, 5.727, 4.196], [-6.076, 5.727, 4.196], [-3.038, 5.727, 4.196], [-10.634, 4.734, 4.484], [-7.596, 4.734, 4.484], [-4.557, 4.734, 4.484], [-1.519, 4.734, 4.484], [-12.159, 1.862, 5.064], [-9.112, 1.886, 5.061], [-6.079, 1.881, 5.052], [-3.031, 1.894, 5.033], [-10.623, 4.31, 6.309], [-7.621, 4.301, 6.309], [-4.553, 4.272, 6.27], [-1.509, 4.33, 6.295], [-3.027, 1.42, 6.761], [-9.112, 1.399, 6.797], [-6.067, 1.38, 6.786], [-12.171, 1.377, 6.807], [-4.54, 0.436, 7.145], [-10.63, 0.453, 7.208], [-7.59, 0.459, 7.228], [-1.543, 0.436, 7.251], [-6.082, 4.663, 7.387], [-3.029, 4.642, 7.407], [-12.152, 4.67, 7.443], [-9.116, 4.671, 7.483], [-3.008, 2.735, 8.098], [-12.192, 2.737, 8.116], [-6.061, 2.746, 8.114], [-9.13, 2.671, 8.24], [-4.594, 4.816, 8.774], [-10.572, 4.77, 8.879], [-1.492, 4.844, 8.908], [-7.626, 4.718, 8.936], [-10.727, 2.778, 9.375], [-4.535, 2.879, 9.361], [-7.519, 2.828, 9.395], [-1.504, 3.012, 9.558], [-4.647, 1.049, 9.833], [-3.055, 0.166, 9.857], [-7.55, 1.047, 10.036], [-10.654, 0.966, 10.017], [-10.606, 6.154, 10.135], [-1.504, 1.157, 10.208], [-7.583, 5.967, 10.488], [-13.576, 5.897, 10.545], [-3.135, 3.388, 10.586], [-12.016, 3.33, 10.694], [-5.993, 3.28, 10.933], [-9.127, 3.103, 11.308], [-4.634, 5.831, 11.694], [-10.604, 5.507, 11.893], [-4.322, 3.85, 12.187], [-10.85, 3.468, 12.377], [-7.476, 3.39, 12.47], [-1.612, 1.098, 12.524], [-3.576, 1.98, 12.826], [-11.794, 1.685, 12.906], [-4.816, 0.295, 13.017], [-6.588, 1.593, 13.097], [-1.759, 4.747, 13.198], [-8.154, 0.232, 13.493], [-0.667, 2.712, 14.284], [-5.427, 4.322, 14.448], [-11.101, 0.887, 14.779], [-3.254, 2.724, 14.874], [-7.921, 4.749, 15.142], [-8.998, 2.381, 15.096], [-6.337, 2.045, 15.304], [-3.428, 5.965, 15.462], [-4.42, 0.351, 15.558], [-1.314, 4.56, 15.566], [-10.919, 4.158, 15.606], [-8.396, 0.466, 16.968], [-5.363, 4.329, 17.186], [-0.846, 2.376, 17.044], [-10.46, 2.07, 17.343], [-7.42, 6.077, 17.511], [-2.857, 4.022, 17.425], [-8.412, 3.639, 17.721], [-3.789, 1.521, 17.772], [-12.964, 5.777, 17.732], [-10.99, 4.128, 19.226], [-6.411, 1.95, 19.167], [-3.4, 5.989, 19.308], [-11.942, 1.622, 19.464], [-8.984, 5.697, 19.568], [-4.376, 3.56, 19.579], [-9.352, 1.428, 19.867], [-6.54, 5.129, 19.91], [-1.837, 3.206, 19.818]]}, "structure_relaxed_in_r2scan": {"lattice_angstrom": [[-1.519, 6.128, 0.0], [-12.153, 0.0, 0.0], [-4.324, -2.971, 37.314]], "species": ["Hf", "Hf", "Ni", "Ni", "Ni", "Hf", "Hf", "Hf", "Hf", "Ni", "Ni", "Ni", "O", "O", "Hf", "O", "Hf", "Hf", "Hf", "Hf", "Hf", "O", "O", "O", "O", "O", "O", "O", "O", "Ga", "O", "Ga", "Ga", "O", "Ga", "O", "Ga", "Ga", "Ga", "Ga", "O", "O", "O", "O", "O", "O", "O", "O", "Ga", "Ga", "Ga", "Ga", "O", "O", "O", "O", "Ga", "Ga", "Ga", "Ga", "O", "O", "O", "O", "O", "O", "O", "O", "Ga", "Ga", "Ga", "Ga", "O", "O", "O", "O", "Ga", "Ga", "Ga", "Ga", "O", "O", "O", "O", "O", "O", "O", "O", "Ga", "Ga", "Ga", "Ga", "O", "O", "O", "O", "Ga", "Ga", "Ga", "Ga", "O", "O", "O", "O", "O", "O", "O", "O", "Ga", "Ga", "Ga", "Ga", "O", "O", "O", "O", "Ga", "Ga", "Ga", "Ga", "O", "O", "O", "O", "O", "O", "O", "O", "Ga", "Ga", "Ga", "Ga", "O", "O", "O", "O", "Ga", "Ga", "Ga", "Ga", "O", "O", "O", "O", "O", "O", "O", "O", "Ga", "Ga", "Ga", "Ga", "O", "O", "O", "O", "Ga", "Ga", "Ga", "Ga", "O", "O", "O", "O", "O", "O", "O", "O", "Ga", "Ga", "Ga", "Ga", "O", "Ga", "O", "O", "Ga", "O", "Ga", "Ga", "O", "O", "O", "O", "O", "O", "Hf", "Hf", "Hf", "Hf", "O", "O", "Hf", "O", "Ga", "Hf", "Ni", "Ni", "Hf", "Hf", "Hf", "Ni", "Hf", "Hf", "Ni", "Ni", "Hf", "Hf", "Hf", "Hf", "Ni", "Ni", "Ni", "Hf", "Hf", "Hf", "Hf", "Hf", "Hf", "Ni", "Ni", "Ni", "Hf", "Hf", "Hf"], "cartesian_positions_angstrom": [[-7.166, 2.494, -16.194], [-11.678, 4.303, -16.075], [-1.648, 6.075, -15.793], [-4.54, 2.15, -15.768], [-9.19, 3.959, -15.812], [-7.342, 5.691, -15.367], [-2.798, 0.506, -15.325], [-2.469, 3.821, -15.286], [-10.33, 1.409, -15.238], [-5.474, 4.072, -14.813], [-0.614, 2.095, -14.612], [-5.887, 1.773, -13.879], [-9.378, 1.355, -13.438], [-2.54, 4.301, -13.238], [-8.503, 3.244, -13.3], [-2.944, 0.492, -13.075], [-12.269, 3.899, -12.653], [-3.543, 2.483, -12.869], [-0.819, 0.148, -12.652], [-9.431, 6.274, -12.67], [-5.958, 5.239, -12.51], [-7.104, 1.977, -12.495], [-12.679, 5.741, -12.057], [-10.26, 4.325, -12.856], [-7.707, 4.371, -11.73], [-4.729, 3.825, -11.72], [-4.612, 0.225, -10.758], [-1.568, 0.173, -10.756], [-7.771, 0.099, -10.649], [-1.606, 3.542, -10.342], [-3.131, 2.378, -9.987], [-11.049, 3.022, -10.232], [-7.781, 3.357, -10.139], [-9.269, 2.276, -10.018], [-4.714, 3.297, -9.946], [-6.264, 2.351, -9.785], [-3.086, 0.488, -9.57], [-6.143, 0.434, -9.584], [-12.27, 0.68, -9.471], [-9.06, 0.465, -9.312], [-10.714, 4.637, -8.85], [-1.58, 4.772, -8.841], [-4.627, 4.739, -8.81], [-7.653, 4.704, -8.836], [-4.6, 0.648, -8.134], [-1.614, 0.661, -8.109], [-10.505, 0.587, -8.024], [-7.586, 0.608, -8.061], [-12.16, 4.828, -7.474], [-3.04, 4.895, -7.432], [-6.099, 4.905, -7.405], [-9.143, 4.818, -7.436], [-3.073, 2.973, -7.132], [-12.169, 2.896, -7.183], [-9.096, 2.922, -7.139], [-6.074, 2.98, -7.078], [-4.571, 1.958, -6.803], [-1.562, 1.985, -6.799], [-10.626, 1.964, -6.792], [-7.573, 1.967, -6.784], [-1.513, 5.197, -6.266], [-10.636, 5.134, -6.26], [-7.614, 5.209, -6.257], [-4.562, 5.239, -6.252], [-10.636, 1.508, -5.021], [-7.596, 1.493, -5.018], [-4.559, 1.497, -5.027], [-1.523, 1.512, -5.029], [-1.519, 4.751, -4.484], [-10.634, 4.751, -4.484], [-7.596, 4.751, -4.484], [-4.557, 4.751, -4.484], [-12.153, 3.757, -4.196], [-9.115, 3.757, -4.196], [-6.076, 3.757, -4.196], [-3.038, 3.757, -4.196], [-12.153, 1.848, -3.866], [-9.115, 1.848, -3.866], [-6.076, 1.848, -3.866], [-3.038, 1.848, -3.866], [-1.519, 6.085, -3.178], [-10.634, 6.085, -3.178], [-7.596, 6.085, -3.178], [-4.557, 6.085, -3.178], [-10.634, 2.013, -2.462], [-7.596, 2.013, -2.462], [-4.557, 2.013, -2.462], [-1.519, 2.013, -2.462], [-10.634, 0.123, -1.775], [-7.596, 0.123, -1.775], [-4.557, 0.123, -1.775], [-1.519, 0.123, -1.775], [-12.153, 4.341, -1.445], [-9.115, 4.341, -1.445], [-6.076, 4.341, -1.445], [-3.038, 4.341, -1.445], [-10.634, 3.348, -1.156], [-7.596, 3.348, -1.156], [-4.557, 3.348, -1.156], [-1.519, 3.348, -1.156], [-12.153, 0.476, -0.616], [-9.115, 0.476, -0.616], [-6.076, 0.476, -0.616], [-3.038, 0.476, -0.616], [-10.634, 2.88, 0.616], [-7.596, 2.88, 0.616], [-4.557, 2.88, 0.616], [-1.519, 2.88, 0.616], [-12.153, 0.008, 1.156], [-9.115, 0.008, 1.156], [-6.076, 0.008, 1.156], [-3.038, 0.008, 1.156], [-12.153, 5.143, 1.445], [-9.115, 5.143, 1.445], [-6.076, 5.143, 1.445], [-3.038, 5.143, 1.445], [-12.153, 3.233, 1.775], [-9.115, 3.233, 1.775], [-6.076, 3.233, 1.775], [-3.038, 3.233, 1.775], [-12.153, 1.343, 2.462], [-9.115, 1.343, 2.462], [-6.076, 1.343, 2.462], [-3.038, 1.343, 2.462], [-10.634, 3.399, 3.178], [-7.596, 3.399, 3.178], [-4.557, 3.399, 3.178], [-1.519, 3.399, 3.178], [-10.634, 1.509, 3.866], [-7.596, 1.509, 3.866], [-4.557, 1.509, 3.866], [-1.519, 1.509, 3.866], [-12.153, 5.727, 4.196], [-9.115, 5.727, 4.196], [-6.076, 5.727, 4.196], [-3.038, 5.727, 4.196], [-10.634, 4.734, 4.484], [-7.596, 4.734, 4.484], [-4.557, 4.734, 4.484], [-1.519, 4.734, 4.484], [-12.158, 1.85, 5.032], [-9.114, 1.868, 5.03], [-6.079, 1.867, 5.024], [-3.033, 1.871, 5.007], [-10.62, 4.29, 6.275], [-7.616, 4.272, 6.268], [-4.563, 4.266, 6.245], [-1.51, 4.297, 6.259], [-3.038, 1.417, 6.769], [-9.111, 1.401, 6.799], [-6.073, 1.399, 6.796], [-12.168, 1.384, 6.806], [-4.555, 0.416, 7.056], [-10.629, 0.428, 7.111], [-7.591, 0.433, 7.126], [-1.538, 0.424, 7.168], [-6.094, 4.647, 7.402], [-3.027, 4.62, 7.41], [-12.153, 4.65, 7.437], [-9.103, 4.653, 7.47], [-3.044, 2.743, 8.061], [-12.164, 2.737, 8.086], [-6.081, 2.746, 8.098], [-9.116, 2.689, 8.187], [-4.583, 4.823, 8.738], [-10.575, 4.777, 8.827], [-1.488, 4.825, 8.832], [-7.612, 4.737, 8.864], [-10.695, 2.797, 9.368], [-4.564, 2.873, 9.394], [-7.542, 2.856, 9.486], [-1.487, 3.038, 9.62], [-4.625, 1.022, 9.772], [-3.042, 0.145, 9.868], [-7.548, 1.008, 9.965], [-10.616, 0.976, 9.928], [-10.599, 6.13, 10.128], [-1.519, 1.18, 10.139], [-7.567, 5.973, 10.431], [-13.584, 5.958, 10.49], [-3.137, 3.383, 10.56], [-11.978, 3.322, 10.674], [-6.009, 3.23, 10.826], [-9.02, 3.15, 11.116], [-4.59, 5.748, 11.666], [-10.588, 5.46, 11.859], [-4.208, 3.813, 12.266], [-10.743, 3.407, 12.376], [-7.414, 3.327, 12.475], [-1.56, 0.96, 12.531], [-3.525, 1.881, 12.798], [-11.771, 1.655, 12.847], [-4.816, 0.241, 12.99], [-6.545, 1.526, 13.038], [-1.753, 4.683, 13.351], [-8.129, 0.228, 13.439], [-0.638, 2.671, 14.225], [-5.397, 4.263, 14.425], [-11.1, 0.85, 14.749], [-3.212, 2.594, 14.903], [-7.914, 4.695, 15.127], [-8.994, 2.31, 15.001], [-6.276, 1.976, 15.384], [-3.398, 5.858, 15.488], [-4.394, 0.248, 15.526], [-1.292, 4.436, 15.66], [-10.879, 4.125, 15.538], [-8.439, 0.464, 16.93], [-5.391, 4.28, 17.17], [-0.84, 2.303, 16.982], [-10.476, 2.115, 17.323], [-7.446, 6.053, 17.473], [-2.866, 3.952, 17.494], [-8.431, 3.635, 17.728], [-3.79, 1.459, 17.73], [-12.96, 5.79, 17.706], [-10.992, 4.091, 19.245], [-6.4, 1.918, 19.117], [-3.398, 5.89, 19.276], [-11.938, 1.563, 19.435], [-8.959, 5.64, 19.549], [-4.354, 3.418, 19.578], [-9.327, 1.372, 19.871], [-6.516, 5.094, 19.895], [-1.824, 3.16, 19.832]]}}, {"contact_face": "(101)", "contact_strains_percent": [-0.7, -4.9], "area_angstrom2": 74.5, "formula": "Ga64Hf41Ni20O107", "electron_barrier_eV": -0.1, "hole_barrier_eV": 4.29, "interface_energy_J_per_m2": -3.13, "k_mesh": [4, 2, 1], "largest_force_eV_per_angstrom": 0.079, "relaxation_settled": true, "thickest_mixed_layer_angstrom": 1.9, "contact_atoms": 61, "contact_atoms_over_3.6_angstrom_from_the_semiconductors": 31, "structure_from_the_learned_potential": {"lattice_angstrom": [[-1.519, 6.128, 0.0], [-12.153, 0.0, 0.0], [5.515, 0.542, 38.988]], "species": ["Hf", "Hf", "Ni", "Ni", "Hf", "Ni", "Hf", "Hf", "Hf", "Ni", "Ni", "Ni", "Ga", "Hf", "O", "Hf", "O", "O", "Hf", "Hf", "Hf", "O", "O", "O", "O", "Hf", "O", "O", "O", "O", "Ga", "O", "O", "Ga", "Ga", "O", "Ga", "Ga", "Ga", "Ga", "O", "O", "O", "O", "O", "O", "O", "O", "Ga", "Ga", "Ga", "Ga", "O", "O", "O", "O", "Ga", "Ga", "Ga", "Ga", "O", "O", "O", "O", "O", "O", "O", "O", "Ga", "Ga", "Ga", "Ga", "O", "O", "O", "O", "Ga", "Ga", "Ga", "Ga", "O", "O", "O", "O", "O", "O", "O", "O", "Ga", "Ga", "Ga", "Ga", "O", "O", "O", "O", "Ga", "Ga", "Ga", "Ga", "O", "O", "O", "O", "O", "O", "O", "O", "Ga", "Ga", "Ga", "Ga", "O", "O", "O", "O", "Ga", "Ga", "Ga", "Ga", "O", "O", "O", "O", "O", "O", "O", "O", "Ga", "Ga", "Ga", "Ga", "O", "O", "O", "O", "Ga", "Ga", "Ga", "Ga", "O", "O", "O", "O", "O", "O", "O", "O", "Ga", "Ga", "Ga", "Ga", "O", "O", "O", "O", "Ga", "Ga", "Ga", "Ga", "O", "O", "O", "O", "O", "O", "O", "O", "Ga", "Ga", "Ga", "Ga", "O", "Ga", "Ga", "O", "O", "O", "Ga", "Ga", "O", "O", "O", "O", "O", "O", "Hf", "Hf", "Hf", "Hf", "Hf", "O", "O", "Ni", "O", "Hf", "Ni", "Hf", "Hf", "Hf", "Ni", "Ni", "Ni", "Hf", "Hf", "Hf", "Hf", "Hf", "Ni", "Ni", "Ni", "Hf", "Hf", "Hf", "Hf", "Hf", "Hf", "Ni", "Ni", "Ni", "Hf", "Hf", "Hf", "Hf", "Hf", "Hf", "Ni", "Ni", "Ni", "Hf", "Hf", "Hf"], "cartesian_positions_angstrom": [[-4.218, 3.936, -15.818], [-8.735, 5.942, -15.835], [-1.552, 0.228, -15.738], [-10.913, 4.122, -15.868], [-8.762, 2.689, -15.676], [-6.234, 2.208, -15.475], [-1.243, 4.599, -15.289], [-4.043, 0.712, -15.102], [-11.865, 1.683, -14.777], [-6.822, 4.48, -14.844], [-9.574, 0.236, -14.724], [-5.075, 3.188, -13.609], [-9.913, 4.103, -13.634], [-2.35, 2.664, -13.044], [-3.358, 0.671, -13.033], [-7.646, 2.048, -13.0], [-0.425, 1.546, -12.798], [-9.649, 1.03, -12.856], [-3.113, 5.658, -12.769], [-12.096, 5.231, -12.552], [-6.819, 5.612, -12.468], [-4.078, 3.809, -12.082], [-6.905, 0.501, -12.021], [-7.363, 3.752, -11.799], [-1.467, 4.049, -11.72], [-10.764, 2.207, -11.586], [-1.548, -0.004, -10.753], [-10.739, 0.156, -10.739], [-4.566, 0.005, -10.636], [-9.053, 2.105, -10.317], [-4.471, 3.354, -10.249], [-12.104, 2.254, -10.058], [-2.966, 2.288, -10.038], [-1.422, 3.316, -9.985], [-7.625, 3.256, -10.014], [-6.0, 2.334, -9.964], [-3.002, 0.379, -9.562], [-12.255, 0.386, -9.494], [-5.914, 0.521, -9.366], [-9.26, 0.451, -9.329], [-4.544, 4.63, -8.886], [-7.666, 4.696, -8.888], [-10.626, 4.794, -8.821], [-1.518, 4.677, -8.792], [-7.544, 0.721, -8.303], [-1.546, 0.607, -8.146], [-10.729, 0.656, -8.116], [-4.497, 0.593, -8.08], [-9.168, 4.801, -7.497], [-12.12, 4.85, -7.415], [-3.026, 4.83, -7.392], [-6.067, 4.818, -7.39], [-9.109, 2.867, -7.311], [-12.184, 2.935, -7.206], [-3.027, 2.913, -7.2], [-6.071, 2.905, -7.204], [-10.661, 1.996, -6.806], [-1.519, 1.932, -6.793], [-7.594, 1.943, -6.807], [-4.539, 1.966, -6.778], [-1.509, 5.206, -6.275], [-10.61, 5.216, -6.272], [-7.631, 5.154, -6.321], [-4.552, 5.17, -6.286], [-10.631, 1.51, -5.063], [-7.594, 1.48, -5.068], [-4.56, 1.469, -5.046], [-1.524, 1.467, -5.049], [-1.519, 4.751, -4.484], [-10.634, 4.751, -4.484], [-7.596, 4.751, -4.484], [-4.557, 4.751, -4.484], [-12.153, 3.757, -4.196], [-9.115, 3.757, -4.196], [-6.076, 3.757, -4.196], [-3.038, 3.757, -4.196], [-12.153, 1.848, -3.866], [-9.115, 1.848, -3.866], [-6.076, 1.848, -3.866], [-3.038, 1.848, -3.866], [-1.519, 6.085, -3.178], [-10.634, 6.085, -3.178], [-7.596, 6.085, -3.178], [-4.557, 6.085, -3.178], [-10.634, 2.013, -2.462], [-7.596, 2.013, -2.462], [-4.557, 2.013, -2.462], [-1.519, 2.013, -2.462], [-10.634, 0.123, -1.775], [-7.596, 0.123, -1.775], [-4.557, 0.123, -1.775], [-1.519, 0.123, -1.775], [-12.153, 4.341, -1.445], [-9.115, 4.341, -1.445], [-6.076, 4.341, -1.445], [-3.038, 4.341, -1.445], [-10.634, 3.348, -1.156], [-7.596, 3.348, -1.156], [-4.557, 3.348, -1.156], [-1.519, 3.348, -1.156], [-12.153, 0.476, -0.616], [-9.115, 0.476, -0.616], [-6.076, 0.476, -0.616], [-3.038, 0.476, -0.616], [-10.634, 2.88, 0.616], [-7.596, 2.88, 0.616], [-4.557, 2.88, 0.616], [-1.519, 2.88, 0.616], [-12.153, 0.008, 1.156], [-9.115, 0.008, 1.156], [-6.076, 0.008, 1.156], [-3.038, 0.008, 1.156], [-12.153, 5.143, 1.445], [-9.115, 5.143, 1.445], [-6.076, 5.143, 1.445], [-3.038, 5.143, 1.445], [-12.153, 3.233, 1.775], [-9.115, 3.233, 1.775], [-6.076, 3.233, 1.775], [-3.038, 3.233, 1.775], [-12.153, 1.343, 2.462], [-9.115, 1.343, 2.462], [-6.076, 1.343, 2.462], [-3.038, 1.343, 2.462], [-10.634, 3.399, 3.178], [-7.596, 3.399, 3.178], [-4.557, 3.399, 3.178], [-1.519, 3.399, 3.178], [-10.634, 1.509, 3.866], [-7.596, 1.509, 3.866], [-4.557, 1.509, 3.866], [-1.519, 1.509, 3.866], [-12.153, 5.727, 4.196], [-9.115, 5.727, 4.196], [-6.076, 5.727, 4.196], [-3.038, 5.727, 4.196], [-10.634, 4.734, 4.484], [-7.596, 4.734, 4.484], [-4.557, 4.734, 4.484], [-1.519, 4.734, 4.484], [-12.163, 1.86, 5.092], [-9.115, 1.86, 5.058], [-6.071, 1.874, 5.046], [-3.033, 1.885, 5.052], [-10.666, 4.323, 6.32], [-7.624, 4.261, 6.253], [-4.518, 4.269, 6.263], [-1.494, 4.323, 6.312], [-6.059, 1.352, 6.775], [-3.046, 1.406, 6.784], [-9.109, 1.377, 6.802], [-12.154, 1.439, 6.86], [-4.534, 0.375, 7.126], [-10.644, 0.469, 7.246], [-7.583, 0.421, 7.212], [-1.534, 0.475, 7.312], [-6.075, 4.576, 7.314], [-3.014, 4.66, 7.396], [-9.137, 4.636, 7.423], [-12.137, 4.708, 7.52], [-6.048, 2.713, 8.068], [-9.102, 2.731, 8.106], [-3.059, 2.737, 8.146], [-12.149, 2.761, 8.261], [-7.537, 4.714, 8.743], [-4.514, 4.758, 8.806], [-1.498, 4.808, 8.912], [-10.595, 4.832, 8.988], [-7.562, 2.831, 9.384], [-1.605, 2.954, 9.394], [-10.559, 2.951, 9.513], [-4.604, 2.928, 9.535], [-4.53, 1.02, 9.785], [-2.954, 0.086, 9.864], [-7.468, 5.956, 10.019], [-7.448, 0.959, 10.04], [-10.549, 1.097, 10.097], [-1.531, 1.245, 10.218], [-13.455, 5.995, 10.52], [-10.558, 6.076, 10.602], [-8.923, 3.155, 10.697], [-6.106, 3.142, 10.687], [-3.131, 3.258, 10.892], [-11.56, 3.275, 11.275], [-4.698, 5.8, 11.713], [-7.499, 5.796, 11.84], [-6.589, 1.696, 12.056], [-9.892, 2.474, 12.312], [-2.656, 1.73, 12.324], [-3.04, 4.88, 12.484], [-12.023, 4.557, 12.8], [-0.954, 0.733, 12.762], [-4.644, 1.62, 12.816], [-8.814, 0.422, 13.056], [-1.634, 3.389, 13.015], [-6.357, 5.398, 13.505], [-7.538, 2.993, 14.007], [-9.391, 4.728, 14.61], [-4.888, 2.643, 14.613], [-0.204, 0.698, 14.618], [-11.329, 3.122, 14.938], [-6.689, 0.803, 15.024], [-4.045, 5.061, 14.906], [-1.888, 3.553, 15.16], [-9.278, 1.582, 15.373], [-7.17, 3.68, 16.53], [-11.917, 5.172, 16.66], [-2.924, 0.972, 16.533], [-5.406, 1.544, 17.015], [-9.787, 3.612, 17.061], [-2.305, 5.627, 16.976], [-8.961, 6.094, 17.433], [-11.965, 1.98, 17.296], [-4.259, 3.943, 17.382], [-6.307, 5.683, 18.882], [-9.395, 1.59, 18.846], [-1.715, 3.598, 18.809], [-3.798, 1.957, 19.106], [-8.347, 4.038, 19.107], [-12.907, 6.09, 19.113], [-6.37, 2.39, 19.325], [-10.919, 4.381, 19.466], [-1.751, 0.365, 19.409], [-8.874, 6.036, 20.874], [-11.84, 2.037, 21.037], [-4.284, 4.116, 20.743], [-6.824, 4.402, 21.2], [-9.868, 0.366, 21.272], [-2.294, 2.313, 21.164], [-8.731, 2.761, 21.608], [-13.4, 4.872, 21.484], [-4.49, 0.852, 21.651]]}, "structure_relaxed_in_r2scan": {"lattice_angstrom": [[-1.519, 6.128, 0.0], [-12.153, 0.0, 0.0], [5.525, 0.525, 38.91]], "species": ["Hf", "Hf", "Ni", "Ni", "Hf", "Ni", "Hf", "Hf", "Hf", "Ni", "Ni", "Ni", "Ga", "Hf", "O", "Hf", "O", "O", "Hf", "Hf", "Hf", "O", "O", "O", "O", "Hf", "O", "O", "O", "O", "Ga", "O", "O", "Ga", "Ga", "O", "Ga", "Ga", "Ga", "Ga", "O", "O", "O", "O", "O", "O", "O", "O", "Ga", "Ga", "Ga", "Ga", "O", "O", "O", "O", "Ga", "Ga", "Ga", "Ga", "O", "O", "O", "O", "O", "O", "O", "O", "Ga", "Ga", "Ga", "Ga", "O", "O", "O", "O", "Ga", "Ga", "Ga", "Ga", "O", "O", "O", "O", "O", "O", "O", "O", "Ga", "Ga", "Ga", "Ga", "O", "O", "O", "O", "Ga", "Ga", "Ga", "Ga", "O", "O", "O", "O", "O", "O", "O", "O", "Ga", "Ga", "Ga", "Ga", "O", "O", "O", "O", "Ga", "Ga", "Ga", "Ga", "O", "O", "O", "O", "O", "O", "O", "O", "Ga", "Ga", "Ga", "Ga", "O", "O", "O", "O", "Ga", "Ga", "Ga", "Ga", "O", "O", "O", "O", "O", "O", "O", "O", "Ga", "Ga", "Ga", "Ga", "O", "O", "O", "O", "Ga", "Ga", "Ga", "Ga", "O", "O", "O", "O", "O", "O", "O", "O", "Ga", "Ga", "Ga", "Ga", "O", "Ga", "Ga", "O", "O", "O", "Ga", "Ga", "O", "O", "O", "O", "O", "O", "Hf", "Hf", "Hf", "Hf", "Hf", "O", "O", "Ni", "O", "Hf", "Ni", "Hf", "Hf", "Hf", "Ni", "Ni", "Ni", "Hf", "Hf", "Hf", "Hf", "Hf", "Ni", "Ni", "Ni", "Hf", "Hf", "Hf", "Hf", "Hf", "Hf", "Ni", "Ni", "Ni", "Hf", "Hf", "Hf", "Hf", "Hf", "Hf", "Ni", "Ni", "Ni", "Hf", "Hf", "Hf"], "cartesian_positions_angstrom": [[-4.218, 4.004, -15.774], [-8.722, 5.964, -15.776], [-1.619, 0.31, -15.705], [-10.892, 4.194, -15.766], [-8.703, 2.726, -15.607], [-6.229, 2.234, -15.499], [-1.26, 4.675, -15.25], [-4.062, 0.746, -15.06], [-11.926, 1.813, -14.787], [-6.795, 4.503, -14.816], [-9.553, 0.307, -14.668], [-5.122, 3.166, -13.622], [-9.938, 3.981, -13.545], [-2.371, 2.747, -13.084], [-3.422, 0.665, -13.002], [-7.73, 1.966, -12.919], [-0.462, 1.534, -12.777], [-9.587, 0.883, -12.737], [-3.139, 5.758, -12.8], [-12.114, 5.177, -12.547], [-6.8, 5.587, -12.433], [-4.111, 3.881, -12.076], [-6.842, 0.512, -11.855], [-7.26, 3.718, -11.765], [-1.437, 4.016, -11.689], [-10.789, 2.171, -11.658], [-1.549, -0.011, -10.717], [-10.763, 0.119, -10.693], [-4.533, -0.016, -10.597], [-9.021, 2.078, -10.317], [-4.463, 3.392, -10.267], [-12.073, 2.255, -10.01], [-2.968, 2.308, -10.007], [-1.395, 3.302, -9.978], [-7.61, 3.241, -10.017], [-5.962, 2.364, -9.856], [-2.996, 0.399, -9.564], [-12.258, 0.392, -9.508], [-5.923, 0.52, -9.415], [-9.281, 0.434, -9.381], [-4.531, 4.634, -8.835], [-7.652, 4.68, -8.86], [-10.631, 4.798, -8.784], [-1.517, 4.665, -8.756], [-7.534, 0.699, -8.262], [-1.536, 0.611, -8.118], [-10.708, 0.652, -8.086], [-4.517, 0.593, -8.064], [-9.159, 4.83, -7.504], [-12.119, 4.861, -7.424], [-3.031, 4.828, -7.405], [-6.066, 4.829, -7.408], [-9.104, 2.896, -7.225], [-12.179, 2.949, -7.126], [-3.029, 2.916, -7.122], [-6.073, 2.93, -7.101], [-10.652, 1.994, -6.811], [-1.516, 1.932, -6.79], [-7.591, 1.935, -6.814], [-4.549, 1.954, -6.786], [-1.516, 5.213, -6.253], [-10.61, 5.226, -6.246], [-7.623, 5.175, -6.292], [-4.551, 5.189, -6.263], [-10.632, 1.524, -5.038], [-7.596, 1.495, -5.04], [-4.557, 1.485, -5.021], [-1.521, 1.483, -5.022], [-1.519, 4.751, -4.484], [-10.634, 4.751, -4.484], [-7.596, 4.751, -4.484], [-4.557, 4.751, -4.484], [-12.153, 3.757, -4.196], [-9.115, 3.757, -4.196], [-6.076, 3.757, -4.196], [-3.038, 3.757, -4.196], [-12.153, 1.848, -3.866], [-9.115, 1.848, -3.866], [-6.076, 1.848, -3.866], [-3.038, 1.848, -3.866], [-1.519, 6.085, -3.178], [-10.634, 6.085, -3.178], [-7.596, 6.085, -3.178], [-4.557, 6.085, -3.178], [-10.634, 2.013, -2.462], [-7.596, 2.013, -2.462], [-4.557, 2.013, -2.462], [-1.519, 2.013, -2.462], [-10.634, 0.123, -1.775], [-7.596, 0.123, -1.775], [-4.557, 0.123, -1.775], [-1.519, 0.123, -1.775], [-12.153, 4.341, -1.445], [-9.115, 4.341, -1.445], [-6.076, 4.341, -1.445], [-3.038, 4.341, -1.445], [-10.634, 3.348, -1.156], [-7.596, 3.348, -1.156], [-4.557, 3.348, -1.156], [-1.519, 3.348, -1.156], [-12.153, 0.476, -0.616], [-9.115, 0.476, -0.616], [-6.076, 0.476, -0.616], [-3.038, 0.476, -0.616], [-10.634, 2.88, 0.616], [-7.596, 2.88, 0.616], [-4.557, 2.88, 0.616], [-1.519, 2.88, 0.616], [-12.153, 0.008, 1.156], [-9.115, 0.008, 1.156], [-6.076, 0.008, 1.156], [-3.038, 0.008, 1.156], [-12.153, 5.143, 1.445], [-9.115, 5.143, 1.445], [-6.076, 5.143, 1.445], [-3.038, 5.143, 1.445], [-12.153, 3.233, 1.775], [-9.115, 3.233, 1.775], [-6.076, 3.233, 1.775], [-3.038, 3.233, 1.775], [-12.153, 1.343, 2.462], [-9.115, 1.343, 2.462], [-6.076, 1.343, 2.462], [-3.038, 1.343, 2.462], [-10.634, 3.399, 3.178], [-7.596, 3.399, 3.178], [-4.557, 3.399, 3.178], [-1.519, 3.399, 3.178], [-10.634, 1.509, 3.866], [-7.596, 1.509, 3.866], [-4.557, 1.509, 3.866], [-1.519, 1.509, 3.866], [-12.153, 5.727, 4.196], [-9.115, 5.727, 4.196], [-6.076, 5.727, 4.196], [-3.038, 5.727, 4.196], [-10.634, 4.734, 4.484], [-7.596, 4.734, 4.484], [-4.557, 4.734, 4.484], [-1.519, 4.734, 4.484], [-12.161, 1.846, 5.056], [-9.112, 1.839, 5.029], [-6.073, 1.855, 5.02], [-3.036, 1.864, 5.024], [-10.667, 4.274, 6.27], [-7.616, 4.246, 6.23], [-4.518, 4.252, 6.246], [-1.5, 4.28, 6.274], [-6.063, 1.338, 6.772], [-3.045, 1.389, 6.783], [-9.112, 1.356, 6.801], [-12.154, 1.429, 6.856], [-4.537, 0.352, 7.043], [-10.65, 0.42, 7.119], [-7.584, 0.384, 7.136], [-1.527, 0.433, 7.187], [-6.071, 4.558, 7.33], [-3.002, 4.629, 7.413], [-9.156, 4.596, 7.423], [-12.137, 4.666, 7.521], [-6.054, 2.694, 8.045], [-9.081, 2.708, 8.066], [-3.061, 2.707, 8.12], [-12.179, 2.741, 8.22], [-7.54, 4.711, 8.714], [-4.53, 4.743, 8.8], [-1.529, 4.767, 8.863], [-10.607, 4.789, 8.88], [-7.574, 2.82, 9.382], [-1.624, 2.911, 9.435], [-10.59, 2.952, 9.545], [-4.593, 2.892, 9.554], [-4.559, 0.972, 9.717], [-2.993, 0.05, 9.929], [-7.532, 5.958, 9.995], [-7.508, 0.954, 10.023], [-10.59, 1.079, 9.907], [-1.481, 1.122, 10.073], [-13.494, 6.049, 10.456], [-10.66, 6.126, 10.639], [-8.939, 3.197, 10.641], [-6.11, 3.099, 10.665], [-3.105, 3.173, 10.846], [-11.554, 3.278, 11.256], [-4.712, 5.796, 11.749], [-7.547, 5.774, 11.805], [-6.613, 1.669, 12.069], [-9.84, 2.72, 12.373], [-2.659, 1.758, 12.492], [-3.025, 4.895, 12.516], [-12.042, 4.689, 12.773], [-0.94, 0.76, 12.754], [-4.698, 1.596, 12.818], [-8.872, 0.598, 13.12], [-1.566, 3.424, 12.922], [-6.376, 5.398, 13.469], [-7.562, 3.023, 13.976], [-9.446, 4.832, 14.609], [-4.858, 2.659, 14.598], [-0.227, 0.702, 14.629], [-11.338, 3.218, 15.01], [-6.679, 0.863, 15.015], [-4.091, 5.095, 14.908], [-1.841, 3.587, 15.094], [-9.285, 1.712, 15.394], [-7.076, 3.888, 16.422], [-11.91, 5.271, 16.649], [-2.896, 0.976, 16.488], [-5.36, 1.495, 16.998], [-9.738, 3.677, 17.074], [-2.299, 5.627, 16.992], [-8.967, 6.148, 17.414], [-11.919, 2.036, 17.296], [-4.219, 3.915, 17.355], [-6.278, 5.704, 18.897], [-9.399, 1.671, 18.885], [-1.702, 3.59, 18.789], [-3.793, 1.966, 19.104], [-8.342, 4.13, 19.124], [-12.912, 6.152, 19.073], [-6.383, 2.451, 19.254], [-10.943, 4.436, 19.457], [-1.754, 0.334, 19.415], [-8.872, 6.056, 20.876], [-11.835, 2.062, 20.987], [-4.278, 4.066, 20.767], [-6.8, 4.372, 21.248], [-9.88, 0.367, 21.239], [-2.276, 2.275, 21.15], [-8.727, 2.809, 21.645], [-13.406, 4.863, 21.418], [-4.471, 0.847, 21.677]]}}], "notes_on_the_results": {"notes": ["in cells 1 and 2 one or more of the contact's atoms have at least four O neighbours, as in their oxide, which the mixed layer's thickness can miss; the barrier is that of this reacted interface", "in cells 1 and 2 the two interfaces together hold much more O than the semiconductor's formula gives, as the search could add and remove atoms; a real contact with less O to draw on could have another barrier", "at electron barriers under 0.31 eV the Fermi level is inside r²SCAN's own conduction band, whose electrons may hold the barrier up", "in 1 of its 2 cells the two crystals have mixed, so the interface isn't abrupt: the barrier there is that of the mixed layer found, and not of the contact's own crystal and face, and the interface energy includes the heat of that reaction, as far as this thin cell and short search let it go", "the search could add or remove atoms at the chemical potentials given, as if from a reservoir, and the interface energy includes what that gained; had the two crystals been their only source, with pure elements left over, the same cells would give −1.19 J/m², or less if those elements reacted in turn", "the valence edge is the highest level on the k-mesh, without spin–orbit coupling, so the gap and the hole barrier may be a little over this method's converged values"]}, "run_times": ["structure search with the learned potential PET-MAD, 4 runs (222 to 232 atoms): 923 to 1,121 s each on 16 vCPUs (AMD EPYC).", "r²SCAN relaxation, 2 runs (225 to 232 atoms): 858 to 874 s each on 16 vCPUs (AMD EPYC, Intel Xeon).", "r²SCAN single point (225 atoms): 6,020 s on 16 vCPUs (Intel Xeon).", "r²SCAN single point (232 atoms): 387 s on 16 vCPUs (Intel Xeon)."]}